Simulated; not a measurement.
{"formula": "Mg2Rh5B2Sb", "space_group": "P4/mbm", "property": "optical response and colour of a metal", "method": {"name": "r²SCAN", "program": "dft", "known_error": "In our tests on 21 metals, its reflectance near 633 nm missed the measured one by 4 percentage points in the median, but by 19 to 28 in copper, TiN and AuAl₂, and in an earlier test by 38 in VN."}, "notes": ["The spectrum is that of independent particles, without local fields or spin–orbit coupling. The free electrons' damping isn't calculated, but taken as 0.1 eV. The transitions between bands are smeared by 0.1 eV, and their lifetimes, which would smooth peaks and dips, are left out.", "A reflectance is a flat surface's at normal incidence, and the colour is that of its mirror reflection in daylight. They and ε are means over polarisations. The film is free-standing and has that mean ε, and the sunlight is AM1.5G. The sphere is far smaller than the wavelength, and a value for a range is a mean over photon energy.", "The lowest plasmon is taken as the first energy at which ε₁ rises through zero with an ε₂ under 2, or under 5 if that zero is sharp. The strongest peak of energy loss can lie far higher. Over 8 eV ε₁ often grazes zero, so the plasmon can be many eV wide, and another zero could have counted. Its energy hasn't been tested against measurement."], "values": {"unscreened_plasma_energy_of_free_electrons_eV": 2.22, "least_unscreened_plasma_energy_over_polarisations_eV": 2.16, "polarisation_of_plasmon_and_onset": "none, as they are those of the mean ε", "lowest_plasmon_eV": 20.53, "interband_onset_eV": null, "reflectance_percent": {"450 nm": 48, "550 nm": 49, "633 nm": 50, "650 nm": 49}, "permittivity_at_633_nm": {"ε1": 4.7, "ε2": 19}, "interband_ε2": {"0.5 eV": 40, "0.75 eV": 31, "1 eV": 40, "1.25 eV": 26, "1.5 eV": 22, "2 eV": 19, "3 eV": 15, "5 eV": 7.3}, "colour_CIELAB": {"L*": 75, "a*": 1, "b*": 1, "C*": 2}, "sunlight_absorbed_by_an_opaque_piece_percent": 47, "daylight_through_a_10_nm_film_percent": 25, "width_of_hyperbolic_range_eV": 0.0, "absorption_of_a_small_sphere_in_water_um2_per_um3": {"400 to 700 nm": 14, "700 to 1350 nm": 5.3}, "mean_interband_ε2_from_800_to_2500_nm": 32}, "structure": {"cell": {"a": 9.494, "c": 2.995}, "sites": [["Mg", "4g", 0.1743, 0.6743, 0], ["Rh", "2c", 0, 0.5, 0.5], ["Rh", "8j", 0.0734, 0.2211, 0.5], ["B", "4g", 0.3779, 0.8779, 0], ["Sb", "2a", 0, 0, 0]], "relaxed_in": "r²SCAN", "starting_structure": "a calculated one from the Alexandria database"}, "ground_state": {"method": "r²SCAN", "program": "dft", "energy_above_hull_meV_per_atom": 0, "magnetic_order": "none"}, "notes_on_the_results": {"notes": ["The mean ε₁ first rises through zero at 0.52 eV, but with an ε₂ of 42 that is too damped to count as a plasmon. The lowest zero that is sharp, or has little loss, is the plasmon at 20.53 eV.", "Up to 8 eV, the mean ε₂ of the transitions between bands has a local peak of 8.5 at 6.2 eV. It is already over 1 at 0.3 eV, the lowest energy that is looked at, so no onset is given. A clear window, in which it stays under 1 just above the plasmon, is looked for only where the plasmon lies under 5 eV.", "At 633 nm, depending on the polarisation, it reflects 51% across c and 47% along c, a contrast of 3 points by the unrounded values.", "The absorption of a small sphere of it in water has no strong, clear peak between 0.5 and 5 eV, but rises to 48 μm² per μm³ by 5 eV. The sphere's plasmon needs ε₁ near −3.5 and a small ε₂.", "From 0.97 eV to 1.69 eV, ε₁ is negative for one polarisation and positive for another, and that is the widest of several such stretches. But to count as hyperbolic it has to be larger in size than ε₂ in both, and no such range is 0.05 eV wide. Within that stretch it comes nearest at 1.08 eV, where ε is 10 + 32i across c and −13 + 42i along c."]}, "run_times": {"this_property": ["r²SCAN single point with independent-particle optics (20 atoms, 256 k-points, 261 bands, k·p interpolation between the k-points): 5.8 min on 4 vCPUs (AMD EPYC)."]}}